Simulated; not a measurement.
{"formula": "Na2Au", "space_group": "I4/mcm", "property": "electric field gradients and quadrupole couplings", "method": {"name": "r²SCAN", "program": "dft", "known_error": "These runs use's own PAW data, which differ from the ground state's."}, "notes": ["The gradients are for atoms at rest. Vzz is the tensor's principal value of largest size. A coupling is the size of eQVzz/h, for the isotope's tabulated quadrupole moment Q (Stone, IAEA, INDC(NDS)-0833, 2021).", "Spin–orbit coupling is left out, which can move the gradients at and beside Au. In our tests it moved some heavy elements' by next to nothing, and Bi's in Bi₂Se₃ by over half."], "caution": "Some of these results are doubtful; see the notes after them.", "values": {"sites": {"Na": {"Vzz_1e21_V_per_m2": -1.4, "asymmetry": 0.1, "isotope": "23Na", "quadrupole_coupling_size_MHz": 3.51, "highest_NQR_line_MHz": 1.76}, "Au": {"Vzz_1e21_V_per_m2": -30.6, "asymmetry": 0.0, "Vzz_axis": "along c (towards a neighbouring Au)", "isotope": "197Au", "quadrupole_coupling_size_MHz": 405, "highest_NQR_line_MHz": 203}}}, "structure": {"cell": {"a": 7.291, "c": 5.619}, "sites": [["Na", "8h", 0.1742, 0.6742, 0], ["Au", "4a", 0, 0, 0.25]], "relaxed_in": "r²SCAN", "starting_structure": "a calculated one from the Materials Project"}, "ground_state": {"method": "r²SCAN", "program": "dft", "energy_above_hull_meV_per_atom": 0, "magnetic_order": "none"}, "notes_on_the_results": {"notes": ["By Löwdin's projections in the DFT code, Au's d orbitals hold 9.86 electrons, and dxy + dx²−y² − (dxz + dyz)/2 − dz² is +0.06, with z along the axis of Vzz. These counts move charge from anions to cations, so they compare only between sites with like neighbours, and to about 0.03 electron. A positive imbalance makes Vzz more positive, but uneven p orbitals, which aren't counted, often outweigh it.", "The gradient at Au is less sure than the known error says. Those of linear gold(I) were 11 to 38% too small, and those of square-planar gold(III) up to 1.9 mm/s off, most of all where the measured one is near zero.", "At Na, a coarser mesh of k-points may change the gradient by up to a quarter, or by 0.04 × 10²¹ V/m² where it is small."]}, "run_times": {"this_property": ["r²SCAN single point with electric field gradients (6 atoms, 2,560 k-points): 70 s on 4 vCPUs (Intel Xeon).", "r²SCAN single point with electric field gradients on a coarser k-mesh as a check (6 atoms, 1,215 k-points): 22 s on 4 vCPUs (Intel Xeon).", "r²SCAN single point (6 atoms, 9×9×9 k-mesh): 12 s on 4 vCPUs (AMD EPYC).", "Together these used 6.9 vCPU-minutes."]}}